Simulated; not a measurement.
{"formula": "Ni3Ge2S2", "space_group": "R-3m", "property": "electric field gradients and quadrupole couplings", "method": {"name": "r²SCAN", "program": "our DFT code", "known_error": "In our tests on 74 crystals, 83 quadrupole couplings of various elements lay typically 10% from the measured ones, and within 25% four times in five, though small ones can be far off."}, "notes": ["The gradients are for atoms at rest. Vzz is the tensor's principal value of largest size. A coupling is the size of eQVzz/h, for the isotope's tabulated quadrupole moment Q (Stone, IAEA, INDC(NDS)-0833, 2021). A site's number counts its element's sites in the structure's order.", "The gradient at Ni is less sure than the known error says. In our repeats of gradients over 0.3 × 10²¹ V/m² that passed our other checks, our DFT code's and VASP's sizes differed by over a quarter at 17 of 48 sites of Ni and 12 of 44 of Ir, against 4% of all others."], "caution": "Some of these results are doubtful; see the notes after them.", "structure": {"cell": {"a": 5.328, "c": 12.39}, "sites": [["Ni", "9d", 0.5, 0, 0.5], ["Ge", "3a", 0, 0, 0], ["Ge", "3b", 0, 0, 0.5], ["S", "6c", 0, 0, 0.2869]], "relaxed_in": "r²SCAN", "starting_structure": "a calculated one from the Alexandria database"}, "values": {"sites": {"Ni": {"Vzz_1e21_V_per_m2": 1.14, "asymmetry": 0.26, "isotope": "61Ni", "quadrupole_coupling_size_MHz": 4.47, "highest_NQR_line_MHz": 2.26}, "Ge1": {"Vzz_1e21_V_per_m2": -16.1, "asymmetry": 0.0, "isotope": "73Ge", "quadrupole_coupling_size_MHz": 76.2, "highest_NQR_line_MHz": 12.7}, "Ge2": {"Vzz_1e21_V_per_m2": 16.1, "asymmetry": 0.0, "isotope": "73Ge", "quadrupole_coupling_size_MHz": 76.4, "highest_NQR_line_MHz": 12.7}, "S": {"Vzz_1e21_V_per_m2": 0.03}}}, "ground_state": {"method": "r²SCAN", "program": "our DFT code", "energy_above_hull_meV_per_atom": 141, "magnetic_order": "none"}, "notes_on_the_results": {"notes": ["By Löwdin's projections, S's p orbital along the axis of Vzz holds 1.49 electrons, and the two across it 1.51 each on average. These counts move charge from anions to cations, so they compare only between sites with like neighbours, and to about 0.03 electron. In our tests an imbalance of under 0.2 electron followed the gradient poorly.", "At Ni, Ge1 and Ge2, a coarser mesh of k-points may change the gradient by up to a quarter, or by 0.04 × 10²¹ V/m² where it is small.", "At S the asymmetry comes out as 0.00, with Vzz along c, and 33S's coupling and highest NQR line as 0.049 and 0.024 MHz. Only Vzz is given as a value, and it shows only that the gradient is near zero, since in a metal so small a one may be mostly the k-mesh's noise."]}, "run_times": {"this_property": ["Our DFT code, r²SCAN single point with electric field gradients (7 atoms, 16×16×16 k-mesh): 18 s on 16 vCPUs (AMD EPYC).", "Our DFT code, r²SCAN single point with electric field gradients (7 atoms, 13×13×13 k-mesh): 26 s on 4 vCPUs (AMD EPYC).", "Our DFT code, r²SCAN single point (7 atoms, 1,024 k-points): 15 s on 4 vCPUs (AMD EPYC).", "Together these used 7.5 vCPU-minutes."]}}